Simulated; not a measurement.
{"formula": "VFeRu2", "space_group": "P4/mmm", "property": "relaxed structure and formation energy", "method": {"name": "r²SCAN", "program": "dft", "known_error": "On magnetic metals in our tests, it missed measured formation enthalpies by 0.08 eV per atom and volumes by 2% on average. Its competing phases and elements may have used any of our builds. Put on one zero, their energies agreed within 0.13 meV per atom in nine of ten, but about one magnetic run in fifty ended in another state."}, "notes": ["A learned potential took the relaxation's first steps, and DFT finished it. No distortion of lower symmetry was looked for, except any that an order of spins or orbitals brings, so the crystal may be unstable against one.", "The hull is built from a list of measured and predicted phases of these elements, in the same method. Most of those were relaxed by a learned potential and then loosely by DFT, which in a few left the potential's cell as it was.", "In our tests the cohesive energies of 22 transition metals missed by 0.4 eV per atom on average, and a compound carries its elements' errors in proportion.", "The states at the Fermi level are averaged over about 0.1 eV.", "The formation energy is relative to bcc V, ferromagnetic bcc Fe and hcp Ru.", "r²SCAN puts the magnetic metals Cr, Fe and Co too low in energy beside many of their compounds, so one that has been made can seem unstable, most of all where that element is among its competing phases. In our tests, the formation energies of CoSb, Co₂P, Zr₂Co, HfCo₂, FeGe, FeSi and Cr₃Si lay about 0.1 to 0.2 eV per atom above measured ones, but those of Pt's alloys with Cr or Fe (CrPt₃, FePt, FePt₃ and Fe₃Pt) lay about as far below.", "r²SCAN can give a metal moments that are too large, or that the real one lacks, and can choose the wrong order."], "caution": "Some of these results are doubtful; see the notes after them.", "values": {"formation_energy_eV_per_atom": -0.216, "energy_above_hull_meV_per_atom": 0, "cohesive_energy_eV_per_atom": 5.7, "band_gap_eV": 0.0, "states_at_fermi_level_per_eV_per_atom": 0.47, "unenhanced_sommerfeld_coefficient_mJ_per_K2_per_mol_of_atoms": 1.11, "density_g_per_cm3": 9.67, "volume_Å3_per_atom": 13.27, "magnetic_order": "antiferromagnetic", "kind_of_order_is_decided_in_this_method": true, "net_moment_μB_per_formula_unit": 0.0, "dimensions_of_bonding": 3, "is_polar": false, "nearest_neighbours_Å": {"V–Ru": 2.57, "Fe–Ru": 2.6}, "neighbours": {"V": "8 Ru at 2.57 Å, 2 Fe at 2.96 Å and 4 V at 3.00 Å", "Fe": "8 Ru at 2.60 Å, 2 V at 2.96 Å and 4 Fe at 3.00 Å", "Ru": "4 V at 2.57 Å, 4 Fe at 2.60 Å and 6 Ru (1 at 2.90, 4 at 3.00 and 1 at 3.02 Å)"}, "lowest_mixture_of_other_formulas": [{"formula": "V3Ru5", "space_group": "Pbam", "share_of_atoms": 0.667, "formation_energy_eV_per_atom": -0.29, "structure_is_by_analogy": true}, {"formula": "Fe", "share_of_atoms": 0.25}, {"formula": "Ru", "share_of_atoms": 0.083}], "energy_above_that_mixture_meV_per_atom": -23}, "structure": {"cell": {"a": 2.996, "c": 5.91}, "sites": [["V", "1a", 0, 0, 0], ["Fe", "1b", 0, 0, 0.5], ["Ru", "2h", 0.5, 0.5, 0.2449]], "relaxed_in": "r²SCAN", "before_relaxation": {"source": "a calculated one from the Alexandria database", "space_group": "P4/mmm", "cell": {"a": 3.019, "c": 5.923}, "sites": [["V", "1a", 0, 0, 0], ["Fe", "1b", 0, 0, 0.5], ["Ru", "2h", 0.5, 0.5, 0.2475]]}}, "notes_on_the_results": {"notes": ["Another structure of this formula, one from the Materials Project in space group Fm-3m, lies 3 meV per atom below the crystal, which counts as a tie, and has nearly the same volume."]}, "run_times": {"relaxation_and_ground_state": ["The learned potential PET-OMat, first guess at the structure, which DFT may not use (4 atoms): 6 s on 4 vCPUs (AMD EPYC).", "r²SCAN single point, 12 runs: from 5 s (4 atoms, 810 k-points, light settings) to 39 s (8 atoms, 864 k-points, spin-polarised) on 4 vCPUs, summing to 2.6 min.", "r²SCAN single point (16 atoms, 256 k-points, spin-polarised, light settings): 21 s on 16 vCPUs (Intel Xeon).", "r²SCAN relaxation (4 atoms, 720 k-points, spin-polarised, 6 steps): 15 s on 4 vCPUs (AMD EPYC).", "r²SCAN relaxation, 5 runs (spin-polarised): from 7 s (8 atoms, 392 k-points, 5 steps) to 25 s (4 atoms, 3,872 k-points, 5 steps) on 16 vCPUs, summing to 82 s.", "r²SCAN single point with band energies (8 atoms, 864 k-points, bands at 207 k-points, spin-polarised): 35 s on 16 vCPUs (Intel Xeon).", "Together these used 48 vCPU-minutes."]}}